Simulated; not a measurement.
{"formula": "Ba3Au4Al2", "space_group": "C2/m", "property": "orbital make-up of the electronic states", "method": {"name": "r²SCAN, with Löwdin's projections of the states", "program": "our DFT code", "known_error": "In our tests on 61 crystals, our DFT code and VASP agreed within 0.05 eV on a centre and 1 point on a share nine times in ten, but another choice of orbitals often changes a share by 10 to 60% of itself, and typically moves a centre by 0.1 eV, or by 0.3 for an early metal's d and 0.7 for a metal's p."}, "notes": ["Our DFT code projects the states on free atoms' orbitals, made orthogonal by Löwdin's method, and our own script averages over energy, so counts and shares are approximate.", "A shell's centre is the mean energy of the middle 80% of its filled states, over all its element's atoms, and its marks are the means around their 10% and 90% points. Its count includes its share of the bonds, so a formally empty shell has one too.", "Energies are from the Fermi level, and states are counted down to −12 eV, or −17 for Ba 5p and Al 3p. A shell may have gaps between its marks, so its centre is a mean and needn't be a level. Weight in a distant band can pull a mark far out, and the centre too.", "Densities of states are of both spins, and are converged to about 5%, except beside narrow peaks and in dips. Those at the Fermi level are averaged over about 0.1 eV, so beside a steep edge they take in its tail.", "The rest of the states lies in shells that aren't named, such as most elements' outer s, or in no orbital, as between the atoms. Most metals' empty p shells aren't projected on, so their neighbours' counts and shares take in part of that weight.", "The empty d shell of Ba is projected on for the shares, and not for the counts.", "The d shell of Ba is wide enough to take in part of the neighbours' states, so its weight at the Fermi level can be too high.", "These states are calculated without spin–orbit coupling, which would split Au 5d and Ba 5p."], "structure": {"cell": {"a": 12.505, "b": 4.682, "c": 9.35, "beta": 112.97}, "sites": [["Ba", "2a", 0, 0, 0], ["Ba", "4i", 0.3821, 0, 0.3076], ["Au", "4i", 0.1284, 0, 0.4114], ["Au", "4i", 0.2807, 0, 0.9172], ["Al", "4i", 0.3234, 0, 0.66]], "relaxed_in": "r²SCAN", "starting_structure": "a calculated one from the Alexandria database"}, "values": {"filled_shells": {"Ba 5p": {"electrons_per_atom": 6.0, "centre_eV": -14.0, "lower_mark_eV": -14.3, "upper_mark_eV": -13.6}, "Au 5d": {"electrons_per_atom": 9.7, "centre_eV": -4.78, "lower_mark_eV": -5.5, "upper_mark_eV": -4.0}, "Al 3p": {"electrons_per_atom": 2.6, "centre_eV": -2.61, "lower_mark_eV": -6.6, "upper_mark_eV": -0.3}}, "states_at_the_fermi_level_per_eV_per_atom": 0.47, "mean_states_per_eV_per_atom_in_ranges_from_the_fermi_level": {"−1.5 to 0 eV": 0.42, "−0.3 to 0 eV": 0.52, "0 to 0.3 eV": 0.47, "0 to 1.5 eV": 0.62}, "shares_at_the_fermi_level_percent": {"Ba 5d": 42, "Al 3p": 30, "Au 5d": 6, "the rest": 23}, "states_at_the_fermi_level_per_eV_per_atom_of_its_element": {"Ba 5d": 0.59, "Au 5d": 0.059, "Al 3p": 0.63}}, "ground_state": {"method": "r²SCAN", "program": "our DFT code", "energy_above_hull_meV_per_atom": 37, "magnetic_order": "none"}, "notes_on_the_results": {"notes": ["Within 1.5 eV of the Fermi level the density of states, per eV and atom and averaged over about 0.1 eV, is highest (0.78) at +0.50 eV. Within 1.5 eV of the Fermi level it is lowest (0.23) at the lower end of that range."]}, "run_times": {"this_property": ["Our DFT code, r²SCAN single point with density of states, 2 runs (9 atoms, 9×9×9 k-mesh, 16×16×16 k-mesh for the density of states): 97 to 99 s each on 16 vCPUs (AMD EPYC).", "Of these, the runs added for the analysis of the shells (methods run: r²SCAN) used 26 vCPU-minutes.", "Of these, the runs added for the analysis of the Fermi level (methods run: r²SCAN) used 26 vCPU-minutes.", "A calculation may also rest on runs that weren't added for it."]}}